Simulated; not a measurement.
{"formula": "Nb3I7Cl", "space_group": "P3m1", "property": "relaxed structure and formation energy", "method": {"name": "r²SCAN+rVV10", "program": "our DFT code", "known_error": "On layered crystals in our tests, it missed measured formation enthalpies by 0.08 eV per atom and volumes by 1.9% on average. Its competing phases and elements may have used any of our builds. Put on one zero, their energies agreed within 0.13 meV per atom in nine of ten, but about one magnetic run in fifty ended in another state."}, "notes": ["A learned potential took the relaxation's first steps, and DFT finished it. No distortion of lower symmetry was looked for, except any that an order of spins or orbitals brings, so the crystal may be unstable against one.", "The values with spin–orbit coupling rest on a further run, with no atom moved and the spins started along c. All the others leave it out. In our tests on six compounds, our DFT code and VASP differed by 0.01 eV per atom on average in the coupling's effect on the formation energy.", "The hull is built from a list of measured and predicted phases of these elements, in the same method. Most of those were relaxed by a learned potential and then loosely by DFT, which in a few left the potential's cell as it was.", "In our tests the cohesive energies of 22 transition metals missed by 0.4 eV per atom on average, and a compound carries its elements' errors in proportion.", "A label such as I1 counts that element's sites, in the structure's order.", "The formation energy is relative to bcc Nb, solid I₂ and Cl₂ molecules.", "Our list of phases has no other structure of this formula, so none was compared.", "Its gap is called direct or indirect in the zone of the magnetic cell, which is twice as large as the crystal's primitive cell and folds its bands.", "r²SCAN+rVV10 can choose the wrong magnetic order, or give one to a crystal that really has none."], "caution": "Some of these results are doubtful; see the notes after them.", "values": {"formation_energy_eV_per_atom": -0.762, "energy_above_hull_meV_per_atom": 21, "cohesive_energy_eV_per_atom": 3.65, "band_gap_eV": 0.5, "gap_is_direct": false, "least_direct_gap_eV": 0.61, "density_g_per_cm3": 5.85, "volume_Å3_per_atom": 31.05, "magnetic_order": "antiferromagnetic", "kind_of_order_is_decided_in_this_method": true, "net_moment_μB_per_formula_unit": 0.0, "formation_energy_with_spin_orbit_eV_per_atom": -0.748, "band_gap_with_spin_orbit_eV": 0.48, "dimensions_of_bonding": 2, "is_polar": true, "nearest_neighbours_Å": {"Nb–Cl": 2.46, "Nb–I": 2.75}, "neighbours": {"Nb": "1 Cl at 2.46 Å, 5 I (2 at 2.75, 2 at 2.94 and 1 at 3.04 Å) and 2 Nb at 2.92 Å [NbClI₅ octahedron, uneven bonds, angles 78 to 111°]", "I1": "3 Nb at 3.04 Å", "I2": "2 Nb at 2.75 Å (64° apart)", "I3": "2 Nb at 2.94 Å (104° apart)", "Cl": "3 Nb at 2.46 Å"}, "lowest_mixture_of_other_formulas": [{"formula": "Nb3I8", "space_group": "R-3m", "share_of_atoms": 0.875, "formation_energy_eV_per_atom": -0.658, "structure_is_from": "the Materials Project"}, {"formula": "Nb3Cl8", "space_group": "P-3m1", "share_of_atoms": 0.125, "formation_energy_eV_per_atom": -1.655, "structure_is_from": "the Materials Project"}], "energy_above_that_mixture_meV_per_atom": 21}, "structure": {"cell": {"a": 7.554, "c": 6.912}, "sites": [["Nb", "3d", 0.2043, 0.7957, 0], ["I", "1a", 0, 0, 0.2087], ["I", "3d", 0.5002, 0.4998, 0.2762], ["I", "3d", 0.8306, 0.1694, 0.7719], ["Cl", "1b", "1/3", "2/3", 0.7419]], "relaxed_in": "r²SCAN+rVV10", "before_relaxation": {"source": "a calculated one from the Alexandria database", "space_group": "P3m1", "cell": {"a": 7.61, "c": 7.626}, "sites": [["Nb", "3d", 0.2034, 0.7966, 0], ["I", "1a", 0, 0, 0.1865], ["I", "3d", 0.4993, 0.5007, 0.2524], ["I", "3d", 0.8305, 0.1695, 0.7927], ["Cl", "1b", "1/3", "2/3", 0.7656]]}}, "notes_on_the_results": {"notes": ["Through its 5 I and 1 Cl, Nb shares edges with 4 Nb.", "The strongest bonds, judged by their lengths, form layers, and the shortest contact between those is I–Cl at 3.89 Å.", "In r²SCAN+rVV10, a gap as narrow as this crystal's is often half the real one, or less."]}, "run_times": {"relaxation_and_ground_state": ["The learned potential PET-MAD, first guess at the structure, which DFT may not use (11 atoms): 19 s on 4 vCPUs (Intel Xeon).", "Our DFT code, r²SCAN+rVV10 single point, 4 runs (11 atoms): from 17 s (36 k-points, spin-polarised) to 30 s (72 k-points, spin-polarised, light settings) on 4 vCPUs (Intel Xeon), summing to 87 s.", "Our DFT code, r²SCAN+rVV10 single point, 15 runs (spin-polarised): from 11 s (22 atoms, 36 k-points, light settings) to 63 s (22 atoms, 72 k-points, light settings) on 16 vCPUs (Intel Xeon), summing to 6.6 min.", "Our DFT code, r²SCAN+rVV10 relaxation, 3 runs (spin-polarised): from 21 s (11 atoms, 150 k-points, 2 steps) to 54 s (22 atoms, 75 k-points, 2 steps) on 16 vCPUs (Intel Xeon), summing to 1.8 min.", "Our DFT code, r²SCAN+rVV10 single point with band energies, 4 runs (22 atoms, spin-polarised): from 36 s (36 k-points, bands at 8 k-points) to 3.0 min (75 k-points, bands at 43 k-points) on 16 vCPUs (Intel Xeon), summing to 7.0 min.", "Our DFT code, r²SCAN+rVV10+SOC single point with band energies (22 atoms, 36 k-points, bands at 8 k-points): 78 s on 16 vCPUs (Intel Xeon).", "Together these used 4.6 vCPU-hours."]}}